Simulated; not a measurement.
{"formula": "HfZrNiP", "space_group": "P2_1/m", "property": "plasma frequency and Fermi velocity", "method": {"name": "r²SCAN", "program": "The DFT code and BoltzTraP2 26.3.1", "known_error": "In our tests on 28 metals, its plasma frequencies missed the measured ones by 13% in the median and were mostly too high, most of all in the magnets Fe and FeSn, at 1.7 and 2.6 times the measured."}, "notes": ["BoltzTraP2 interpolated the bands from 445 irreducible k-points. The sums over the Fermi surface are at 300 K, without spin–orbit coupling. The plasma frequency is Drude's, unscreened. All electrons are taken to have one mean free path λ, which isn't calculated. Correlations that make electrons heavier are left out."], "structure": {"cell": {"a": 5.212, "b": 3.596, "c": 7.432, "beta": 109.81}, "sites": [["Hf", "2e", 0.214, 0.25, 0.4237], ["Zr", "2e", 0.7207, 0.25, 0.9304], ["Ni", "2e", 0.145, 0.25, 0.7859], ["P", "2e", 0.6415, 0.25, 0.2916]], "relaxed_in": "r²SCAN", "starting_structure": "a calculated one from the Open Quantum Materials Database"}, "values": {"plasma_frequency_eV": 3.27, "rms_fermi_velocity_1e5_m_per_s": 3.27, "resistivity_times_mean_free_path_1e-16_ohm_m2": 16.5, "lowest_plasma_frequency_eV": 2.04, "highest_plasma_frequency_eV": 4.5, "resistivity_times_mean_free_path_along_best_axis_1e-16_ohm_m2": 9.62, "resistivity_times_mean_free_path_along_worst_axis_1e-16_ohm_m2": 35.6}, "ground_state": {"method": "r²SCAN", "program": "dft", "energy_above_hull_meV_per_atom": 29, "magnetic_order": "none"}, "notes_on_the_results": {"notes": ["The plasma frequency is 4.50 eV along b, 2.77 at 9° from the normal to the bc plane and 2.04 at 9° from c, with a root mean square of 3.27. On their own k-mesh, these sums have 0.63 states per eV and atom at the Fermi level.", "The resistivity times λ is 9.62 × 10⁻¹⁶ Ω m² along b, 19.9 at 5° from a and 35.6 at 5° from the normal to the ab plane, with a harmonic mean of 16.5.", "The remaining notes are on the crystal's structure and ground state.", "The crystal lies 29 meV per atom above another structure of this formula, one from our own calculations in space group P2_1/m too but with its atoms arranged differently."]}, "run_times": {"this_property": ["r²SCAN single point with band energies, 3 runs (8 atoms, 336 k-points): from 13 s (bands at 162 k-points) to 14 s (bands at 320 k-points) on 16 vCPUs (AMD EPYC), summing to 40 s.", "BoltzTraP2, band interpolation and Boltzmann transport, 2 runs (8 atoms, 6 bands): 3 s (162 irreducible k-points) and 3 s (445 irreducible k-points) on 4 vCPUs (AMD EPYC).", "Together these used 11 vCPU-minutes."]}}